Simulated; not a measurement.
{"formula": "C22H18CuEr2N2O18", "space_group": "P-1", "property": "one free layer's structure and bands, and the energy to peel it off the crystal", "method": {"name": "r²SCAN+rVV10, with HSE06 for the gap that is marked so", "program": "our DFT code", "known_error": "Layers with moments or a Hubbard U are all but untested against measurement, and in our tests of r²SCAN+rVV10 on others its exfoliation energies lay within the wide scatter of measurements for three crystals and 35% under the one measurement for a fourth, the gaps of 11 monolayers were on average a fifth narrower than tunnelling spectra give on a substrate (which itself narrows them), and the ionisation energies of three dichalcogenides were within 0.15 eV of the usual values on a substrate, so that with the narrow gaps their affinities came out 0.4 to 0.6 eV too large, while wide-gap BN's ionisation energy was 1.5 eV too small. Those tests were all without HSE06."}, "notes": ["Here k is in the reciprocal vectors of the layer's cell.", "The band edges leave out the 4f levels of Er, which may really lie in the gap and set the ionisation energy or the affinity.", "The layer's values leave out spin–orbit coupling.", "The free layer keeps the order of spins that it has within the crystal, and no other was tried.", "The shortest contact between the crystal's layers is H–O.", "The layer was relaxed with about 14 Å of vacuum between its images, keeping its symmetry, and wasn't tested for distortions or unstable vibrations. Its cell is converged to about 0.3% by its stress, with any steps made between relaxations in fixed cells.", "The space group and the ground state are the bulk crystal's, as are the sizes of the errors in the later notes, though their warnings about the method hold for the layer too.", "The remaining notes are on the crystal's structure and ground state.", "Er is calculated as trivalent, with its 4f electrons held in the core, so their moment and levels are left out. Its PAW file is pslibrary's, regenerated with an added f projector that was set by agreement with VASP.", "r²SCAN binds monovalent Cu in oxides too weakly against divalent Cu and the metal, by about 0.1 eV for each Cu atom in our test against measurement. So it makes Cu₂O unstable against CuO and Cu, though the real one is stable.", "Without a U, the gap in r²SCAN+rVV10 of a compound with moments on an open d shell can be several times too narrow.", "r²SCAN+rVV10 can choose the wrong magnetic order, or give one to a crystal that really has none."], "caution": "Some of these results are doubtful; see the notes after them.", "values": {"exfoliation_energy_meV_per_Å2": 18.1, "exfoliation_energy_meV_per_atom": 25, "layer_band_gap_eV": 1.98, "layer_gap_is_direct": false, "layer_least_direct_gap_within_one_spin_eV": 2.23, "layer_valence_top_at": "k = (0.5, −0.5)", "layer_conduction_bottom_at": "k = (0, 0.5)", "layer_band_gap_hse06_eV": 4.03, "layer_ionisation_energy_eV": 5.48, "layer_electron_affinity_eV": 3.5, "layer_magnetic_order_without_4f_moments": "ferromagnetic", "layer_net_moment_without_4f_moments_μB_per_formula_unit": 1.0, "layer_thickness_between_outermost_nuclei_Å": 8.17, "layer_strain_when_freed_percent": {"least": -1.8, "greatest": 2.6}, "layer_spacing_in_the_crystal_Å": 7.17, "shortest_contact_between_layers_Å": 2.16}, "structure": {"free_layer": {"layer_group_in_its_standard_setting": "p-1", "cell": {"a": 6.604, "b": 13.483, "gamma": 98.45}, "columns": ["element", "x", "y", "height_Å", "moment_within_its_sphere_μB"], "atoms": [["N", 0.2564, 0.979, -1.13, 0.05], ["N", 0.7436, 0.021, 1.13, 0.05], ["H", 0.5127, 0.4213, -4.084, 0.0], ["H", 0.3916, 0.5292, -4.072, 0.0], ["H", 0.0214, 0.0533, -3.822, 0.0], ["H", 0.7684, 0.5764, -3.667, 0.0], ["H", 0.7459, 0.9217, -2.961, 0.0], ["H", 0.3518, 0.0868, -2.536, 0.0], ["H", 0.6307, 0.6058, -2.261, 0.0], ["H", 0.3168, 0.6055, -0.927, 0.0], ["H", 0.3819, 0.7208, -0.596, 0.0], ["H", 0.6181, 0.2792, 0.596, 0.0], ["H", 0.6832, 0.3945, 0.927, 0.0], ["H", 0.3693, 0.3942, 2.261, 0.0], ["H", 0.6482, 0.9132, 2.536, 0.0], ["H", 0.2541, 0.0783, 2.961, 0.0], ["H", 0.2316, 0.4236, 3.667, 0.0], ["H", 0.9786, 0.9467, 3.822, 0.0], ["H", 0.6084, 0.4708, 4.072, 0.0], ["H", 0.4873, 0.5787, 4.084, 0.0], ["Er", 0.0312, 0.3685, -0.631, 0.0], ["Er", 0.9688, 0.6315, 0.631, 0.0], ["Cu", 0.5, 0.0, 0.0, 0.67], ["C", 0.4755, 0.482, -3.454, 0.0], ["C", 0.0451, 0.0095, -2.946, 0.0], ["C", 0.6659, 0.5437, -2.871, 0.0], ["C", 0.8932, 0.9365, -2.468, 0.0], ["C", 0.3299, 0.4366, -2.383, 0.0], ["C", 0.2276, 0.0292, -2.242, 0.0], ["C", 0.7859, 0.4805, -2.031, 0.0], ["C", 0.9246, 0.8821, -1.314, 0.0], ["C", 0.7478, 0.8045, -0.871, 0.0], ["C", 0.8295, 0.1344, -0.672, 0.0], ["C", 0.1118, 0.9066, -0.659, 0.0], ["C", 0.8882, 0.0934, 0.659, 0.0], ["C", 0.1705, 0.8656, 0.672, 0.0], ["C", 0.2522, 0.1955, 0.871, 0.0], ["C", 0.0754, 0.1179, 1.314, 0.0], ["C", 0.2141, 0.5195, 2.031, 0.0], ["C", 0.7724, 0.9708, 2.242, 0.0], ["C", 0.6701, 0.5634, 2.383, 0.0], ["C", 0.1068, 0.0635, 2.468, 0.0], ["C", 0.3341, 0.4563, 2.871, 0.0], ["C", 0.9549, 0.9905, 2.946, 0.0], ["C", 0.5245, 0.518, 3.454, 0.0], ["O", 0.2024, 0.3599, -2.632, 0.0], ["O", 0.7691, 0.3881, -2.194, 0.0], ["O", 0.3322, 0.478, -1.233, 0.0], ["O", 0.9408, 0.2059, -1.204, 0.01], ["O", 0.6675, 0.0894, -1.202, 0.06], ["O", 0.9141, 0.5232, -1.159, 0.0], ["O", 0.576, 0.8321, -0.828, 0.0], ["O", 0.7812, 0.7159, -0.67, 0.0], ["O", 0.2642, 0.6673, -0.667, 0.0], ["O", 0.7358, 0.3327, 0.667, 0.0], ["O", 0.2188, 0.2841, 0.67, 0.0], ["O", 0.424, 0.1679, 0.828, 0.0], ["O", 0.0859, 0.4768, 1.159, 0.0], ["O", 0.3325, 0.9106, 1.202, 0.06], ["O", 0.0592, 0.7941, 1.204, 0.01], ["O", 0.6678, 0.522, 1.233, 0.0], ["O", 0.2309, 0.6119, 2.194, 0.0], ["O", 0.7976, 0.6401, 2.632, 0.0]], "relaxed_in": "r²SCAN+rVV10"}, "bulk_crystal": {"cell": {"a": 6.474, "b": 8.035, "c": 12.652, "alpha": 101.35, "beta": 88.28, "gamma": 103.94}, "sites": [["N", "2i", 0.2045, 0.8924, 0.0528], ["H", "2i", -0.0016, 0.9393, 0.3867], ["H", "2i", 0.0637, 0.6379, 0.9859], ["H", "2i", 0.0826, 0.2117, 0.3072], ["H", "2i", 0.1313, 0.8425, 0.2788], ["H", "2i", 0.1295, 0.3047, 0.4306], ["H", "2i", 0.2137, 0.8622, 0.5211], ["H", "2i", 0.3839, 0.9657, 0.4301], ["H", "2i", 0.339, 0.5206, 0.0659], ["H", "2i", 0.3583, 0.2669, 0.829], ["Er", "2i", 0.454, 0.5858, 0.6489], ["Cu", "1a", 0, 0, 0], ["C", "2i", 0.0769, 0.8322, 0.3601], ["C", "2i", 0.09, 0.3357, 0.6467], ["C", "2i", 0.1955, 0.7219, 0.036], ["C", "2i", 0.2598, 0.8485, 0.4368], ["C", "2i", 0.2921, 0.9215, 0.7733], ["C", "2i", 0.3488, 0.1947, 0.1169], ["C", "2i", 0.3497, 0.6597, 0.0788], ["C", "2i", 0.3574, 0.6941, 0.4089], ["C", "2i", 0.3619, 0.0095, 0.1132], ["C", "2i", 0.4761, 0.0428, 0.8416], ["C", "2i", 0.4831, 0.2215, 0.8615], ["O", "2i", 0.1089, 0.9294, 0.8019], ["O", "2i", 0.1212, 0.4142, 0.5673], ["O", "2i", 0.2069, 0.3958, 0.7303], ["O", "2i", 0.2067, 0.2157, 0.0576], ["O", "2i", 0.1944, 0.2578, 0.3635], ["O", "2i", 0.3356, 0.827, 0.6865], ["O", "2i", 0.3406, 0.6051, 0.3156], ["O", "2i", 0.4645, 0.6544, 0.4806], ["O", "2i", 0.4776, 0.3187, 0.1734]], "relaxed_in": "r²SCAN+rVV10", "starting_structure": "a measured one from the Crystallography Open Database"}}, "ground_state": {"method": "r²SCAN+rVV10", "program": "our DFT code", "energy_above_hull_meV_per_atom": 156, "magnetic_order_without_4f_moments": "ferromagnetic", "kind_of_order_is_decided_in_this_method": false}, "notes_on_the_results": {"notes": ["The edges of the layer's gap belong to opposite spins.", "Where the edges lie is less sure than the gap, since other valleys may come close.", "In HSE06, by our DFT code, at the same positions and without spin–orbit coupling, the layer's gap is 4.03 eV. The crystal's gap in HSE06 is 4.12 eV.", "The remaining notes are on the crystal's structure and ground state.", "The crystal's relaxation moved far from the starting structure.", "The magnetic order is undecided, since the lowest states are too close to rank with confidence."]}, "run_times": {"this_property": ["Our DFT code, r²SCAN+rVV10 single point, 11 runs (63 atoms, spin-polarised): from 26 s to 63 s (both of those: 32 k-points) on 16 vCPUs, summing to 8.2 min.", "Our DFT code, r²SCAN+rVV10 relaxation in a fixed cell, 9 runs (63 atoms, spin-polarised): from 74 s (8 k-points, cell with vacuum, 9 steps) to 2.9 min (8 k-points, cell with vacuum, 12 steps) on 16 vCPUs, summing to 19 min.", "Our DFT code, r²SCAN+rVV10 single point with band energies, 2 runs (63 atoms, 8 k-points, spin-polarised, cell with vacuum): 92 s (bands at 52 k-points) and 3.5 min (bands at 72 k-points) on 16 vCPUs.", "Our DFT code, HSE06 single point with band energies, 2 runs (63 atoms, spin-polarised): 15 min (18 k-points, bands at 5 k-points) and 48 min (4 k-points, bands at 2 k-points, cell with vacuum) on 32 vCPUs (Intel Xeon).", "Together these used 42 vCPU-hours."]}}